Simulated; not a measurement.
{"formula": "Pd5AuP", "space_group": "P4/mmm", "property": "orbital make-up of the electronic states", "method": {"name": "r²SCAN, with Löwdin's projections of the states", "program": "our DFT code", "known_error": "In our tests on 61 crystals, our DFT code and VASP agreed within 0.05 eV on a centre and 1 point on a share nine times in ten, but another choice of orbitals often changes a share by 10 to 60% of itself, and typically moves a centre by 0.1 eV, or by 0.3 for an early metal's d and 0.7 for a metal's p."}, "notes": ["Our DFT code projects the states on free atoms' orbitals, made orthogonal by Löwdin's method, and our own script averages over energy, so counts and shares are approximate.", "A shell's centre is the mean energy of the middle 80% of its filled states, over all its element's atoms, and its marks are the means around their 10% and 90% points. Its count includes its share of the bonds, so a formally empty shell has one too.", "Energies are from the Fermi level, and states are counted down to −12 eV, or −17 for P 3p. A shell may have gaps between its marks, so its centre is a mean and needn't be a level. Weight in a distant band can pull a mark far out, and the centre too.", "Densities of states are of both spins, and are converged to about 5%, except beside narrow peaks and in dips. Those at the Fermi level are averaged over about 0.1 eV, so beside a steep edge they take in its tail.", "The rest of the states lies in shells that aren't named, such as most elements' outer s, or in no orbital, as between the atoms. Most metals' empty p shells aren't projected on, so their neighbours' counts and shares take in part of that weight.", "These states are calculated without spin–orbit coupling, which would split Au 5d."], "structure": {"cell": {"a": 3.928, "c": 6.966}, "sites": [["Pd", "1a", 0, 0, 0], ["Pd", "4i", 0, 0.5, 0.3011], ["Au", "1c", 0.5, 0.5, 0], ["P", "1d", 0.5, 0.5, 0.5]], "relaxed_in": "r²SCAN", "starting_structure": "a calculated one from the Alexandria database"}, "values": {"filled_shells": {"Pd 4d": {"electrons_per_atom": 9.3, "centre_eV": -2.89, "lower_mark_eV": -5.3, "upper_mark_eV": -0.9}, "Au 5d": {"electrons_per_atom": 9.7, "centre_eV": -4.2, "lower_mark_eV": -5.5, "upper_mark_eV": -1.7}, "P 3p": {"electrons_per_atom": 3.3, "centre_eV": -5.76, "lower_mark_eV": -7.1, "upper_mark_eV": -2.0}}, "states_at_the_fermi_level_per_eV_per_atom": 0.41, "mean_states_per_eV_per_atom_in_ranges_from_the_fermi_level": {"−1.5 to 0 eV": 1.06, "−0.3 to 0 eV": 0.43, "0 to 0.3 eV": 0.41, "0 to 1.5 eV": 0.36}, "shares_at_the_fermi_level_percent": {"Pd 4d": 58, "P 3p": 12, "Au 5d": 5, "the rest": 24}, "states_at_the_fermi_level_per_eV_per_atom_of_its_element": {"Pd 4d": 0.34, "Au 5d": 0.15, "P 3p": 0.36}}, "ground_state": {"method": "r²SCAN", "program": "our DFT code", "energy_above_hull_meV_per_atom": 13, "magnetic_order": "none"}, "notes_on_the_results": {"notes": ["Within 1.5 eV of the Fermi level the density of states, per eV and atom and averaged over about 0.1 eV, is highest (1.73) at −0.80 eV. Within 1.5 eV of the Fermi level it is lowest (0.26) at +1.15 eV.", "The remaining notes are on the crystal's structure and ground state.", "The crystal lies 13 meV per atom above another structure of this formula, one built by analogy in space group P4/mmm too but with its atoms arranged differently."]}, "run_times": {"this_property": ["Our DFT code, r²SCAN single point with density of states (7 atoms, 405 k-points, 2,890-point k-mesh for the density of states): 31 s on 4 vCPUs (AMD EPYC)."]}}